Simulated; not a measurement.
{"formula": "Y2CoPt4Ga3", "space_group": "P-4m2", "property": "relaxed structure and formation energy", "method": {"name": "r²SCAN", "program": "our DFT code", "known_error": "On magnetic metals in our tests, it missed measured formation enthalpies by 0.08 eV per atom and volumes by 2% on average. Its competing phases and elements may have used any of our builds. Put on one zero, their energies agreed within 0.13 meV per atom in nine of ten, but about one magnetic run in fifty ended in another state."}, "notes": ["A learned potential took the relaxation's first steps, and DFT finished it. No distortion of lower symmetry was looked for, except any that an order of spins or orbitals brings, so the crystal may be unstable against one.", "The values with spin–orbit coupling rest on a further run, with no atom moved and the spins started along c. All the others leave it out. In our tests on six compounds, our DFT code and VASP differed by 0.01 eV per atom on average in the coupling's effect on the formation energy.", "The hull is built from a list of measured and predicted phases of these elements, in the same method. Most of those were relaxed by a learned potential and then loosely by DFT, which in a few left the potential's cell as it was.", "In our tests the cohesive energies of 22 transition metals missed by 0.4 eV per atom on average, and a compound carries its elements' errors in proportion.", "The states at the Fermi level are averaged over about 0.1 eV.", "A label such as Pt1 counts that element's sites, in the structure's order.", "The formation energy is relative to hcp Y (ferromagnetic in r²SCAN, unlike the real metal; the moments lower that metal by about 40 meV per Y atom), ferromagnetic fcc Co (lower in r²SCAN than its usual form), fcc Pt and α-Ga.", "Our list of phases has no other structure of this formula, so none was compared.", "r²SCAN puts the magnetic metals Cr, Fe and Co too low in energy beside many of their compounds, so one that has been made can seem unstable, most of all where that element is among its competing phases. In our tests, the formation energies of CoSb, Co₂P, Zr₂Co, HfCo₂, FeGe, FeSi and Cr₃Si lay about 0.1 to 0.2 eV per atom above measured ones, but those of Pt's alloys with Cr or Fe (CrPt₃, FePt, FePt₃ and Fe₃Pt) lay about as far below.", "r²SCAN can give a metal moments that are too large, or that the real one lacks, and can choose the wrong order."], "caution": "Some of these results are doubtful; see the notes after them.", "values": {"formation_energy_eV_per_atom": -0.925, "energy_above_hull_meV_per_atom": 72, "cohesive_energy_eV_per_atom": 5.35, "band_gap_eV": 0.0, "states_at_fermi_level_per_eV_per_atom": 0.46, "unenhanced_sommerfeld_coefficient_mJ_per_K2_per_mol_of_atoms": 1.08, "density_g_per_cm3": 11.34, "volume_Å3_per_atom": 17.96, "magnetic_order": "antiferromagnetic", "kind_of_order_is_decided_in_this_method": false, "net_moment_μB_per_formula_unit": 0.0, "formation_energy_with_spin_orbit_eV_per_atom": -0.911, "band_gap_with_spin_orbit_eV": 0.0, "states_at_fermi_level_with_spin_orbit_per_eV_per_atom": 0.46, "dimensions_of_bonding": 3, "is_polar": false, "nearest_neighbours_Å": {"Pt–Ga": 2.44, "Co–Pt": 2.53, "Y–Pt": 3.1}, "neighbours": {"Y": "8 Pt (4 at 3.10 and 4 at 3.43 Å), 6 Ga (4 at 3.16 and 2 at 3.34 Å) and 2 Co at 3.34 Å", "Co": "4 Pt at 2.53 Å, 4 Ga at 2.88 Å and 4 Y at 3.34 Å [distorted cuboctahedron]", "Pt1 and Pt2": "4 Ga at 2.51 Å, 4 Pt at 2.88 Å and 4 Y at 3.43 Å [distorted cuboctahedron]", "Pt3": "3 Ga (1 at 2.44 and 2 at 2.53 Å), 2 Co at 2.53 Å and 4 Y at 3.10 Å", "Ga1": "4 Pt at 2.53 Å, 4 Co at 2.88 Å and 4 Y at 3.34 Å [distorted cuboctahedron]", "Ga2": "5 Pt (1 at 2.44 and 4 at 2.51 Å) and 4 Y at 3.16 Å"}, "lowest_mixture_of_other_formulas": [{"formula": "Y4Pt7Ga6", "space_group": "Im-3m", "share_of_atoms": 0.623, "formation_energy_eV_per_atom": -1.127, "structure_is_from": "our own calculations"}, {"formula": "YPt3Ga2", "space_group": "P6_3/mmc", "share_of_atoms": 0.2, "formation_energy_eV_per_atom": -1.028, "structure_is_from": "Alexandria"}, {"formula": "Co", "share_of_atoms": 0.1}, {"formula": "Y6Pt13Ga4", "space_group": "Im-3m", "share_of_atoms": 0.077, "formation_energy_eV_per_atom": -1.173}], "energy_above_that_mixture_meV_per_atom": 72}, "structure": {"cell": {"a": 4.077, "c": 10.806}, "sites": [["Y", "2g", 0, 0.5, 0.2446], ["Co", "1a", 0, 0, 0], ["Pt", "1c", 0.5, 0.5, 0.5], ["Pt", "1d", 0, 0, 0.5], ["Pt", "2g", 0, 0.5, 0.8619], ["Ga", "1b", 0.5, 0.5, 0], ["Ga", "2g", 0, 0.5, 0.6358]], "relaxed_in": "r²SCAN", "before_relaxation": {"source": "a calculated one from the Alexandria database", "space_group": "P-4m2", "cell": {"a": 4.077, "c": 10.967}, "sites": [["Y", "2g", 0, 0.5, 0.2432], ["Co", "1a", 0, 0, 0], ["Pt", "1c", 0.5, 0.5, 0.5], ["Pt", "1d", 0, 0, 0.5], ["Pt", "2g", 0, 0.5, 0.8617], ["Ga", "1b", 0.5, 0.5, 0], ["Ga", "2g", 0, 0.5, 0.6371]]}}, "notes_on_the_results": {"notes": ["The magnetic order is undecided, since the lowest states are too close to rank with confidence."]}, "run_times": {"relaxation_and_ground_state": ["The learned potential PET-OMat, first guess at the structure, which DFT may not use (10 atoms): 12 s on 4 vCPUs (AMD EPYC).", "Our DFT code, r²SCAN single point, 7 runs (10 atoms): from 23 s (196 k-points, light settings) to 1.9 min (486 k-points, spin-polarised) on 4 vCPUs (Intel Xeon), summing to 6.0 min.", "Our DFT code, r²SCAN single point, 7 runs (spin-polarised): from 13 s (20 atoms, 108 k-points, light settings) to 71 s (20 atoms, 288 k-points) on 16 vCPUs, summing to 3.9 min.", "Our DFT code, r²SCAN relaxation (10 atoms, 200 k-points, spin-polarised, 5 steps): 79 s on 16 vCPUs (AMD EPYC).", "Our DFT code, r²SCAN single point with band energies (20 atoms, 288 k-points, bands at 77 k-points, spin-polarised): 60 s on 16 vCPUs (AMD EPYC).", "Our DFT code, r²SCAN single point with density of states (20 atoms, 50 k-points, 400-point k-mesh for the density of states, spin-polarised): 31 s on 16 vCPUs (AMD EPYC).", "Our DFT code, r²SCAN+SOC single point with density of states (20 atoms, 50 k-points, 400-point k-mesh for the density of states): 2.6 min on 16 vCPUs (Intel Xeon).", "Together these used 2.9 vCPU-hours."]}}